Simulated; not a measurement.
{"formula": "LaAg(SO4)2", "space_group": "P-1", "property": "electric field gradients and quadrupole couplings", "method": {"name": "r²SCAN", "program": "dft", "known_error": "In our tests on 74 crystals, 83 quadrupole couplings of various elements lay typically 10% from the measured ones, and within 25% four times in five, though small ones can be far off."}, "notes": ["The gradients are for atoms at rest. Vzz is the tensor's principal value of largest size. A coupling is the size of eQVzz/h, for the isotope's tabulated quadrupole moment Q (Stone, IAEA, INDC(NDS)-0833, 2021). A site's number counts its element's sites in the structure's order.", "The remaining notes are on the crystal's structure and ground state.", "r²SCAN puts Cu's and Ag's filled d levels too high, so such a compound's gap is typically 0.8 to 1.5 eV too narrow, and can close."], "structure": {"cell": {"a": 6.503, "b": 6.774, "c": 7.147, "alpha": 87.03, "beta": 88.68, "gamma": 78.06}, "sites": [["Ag", "2i", 0.0825, 0.2183, 0.1524], ["La", "2i", 0.3773, 0.2709, 0.6773], ["S", "2i", 0.1229, 0.7016, 0.3374], ["S", "2i", 0.4011, 0.798, 0.8208], ["O", "2i", 0.013, 0.6207, 0.1882], ["O", "2i", 0.0375, 0.2319, 0.5164], ["O", "2i", 0.226, 0.866, 0.2658], ["O", "2i", 0.2378, 0.9771, 0.8641], ["O", "2i", 0.3002, 0.5427, 0.4126], ["O", "2i", 0.3032, 0.6243, 0.7946], ["O", "2i", 0.4395, 0.253, 0.0311], ["O", "2i", 0.4953, 0.1404, 0.3561]], "relaxed_in": "r²SCAN", "starting_structure": "a guess, made by putting other elements into another crystal's structure, and relaxing or resizing it with learned potentials"}, "values": {"sites": {"Ag": {"Vzz_1e21_V_per_m2": 3.78, "asymmetry": 0.41}, "La": {"Vzz_1e21_V_per_m2": -3.15, "asymmetry": 0.42, "Vzz_axis": "towards a neighbouring O", "isotope": "139La", "quadrupole_coupling_size_MHz": 15.7, "highest_NQR_line_MHz": 3.3}, "S1": {"Vzz_1e21_V_per_m2": 1.18, "asymmetry": 0.59, "isotope": "33S", "quadrupole_coupling_size_MHz": 1.99, "highest_NQR_line_MHz": 1.05}, "S2": {"Vzz_1e21_V_per_m2": 1.37, "asymmetry": 0.53, "isotope": "33S", "quadrupole_coupling_size_MHz": 2.3, "highest_NQR_line_MHz": 1.2}, "O1": {"Vzz_1e21_V_per_m2": 13.0, "asymmetry": 0.08, "isotope": "17O", "quadrupole_coupling_size_MHz": 8.02, "highest_NQR_line_MHz": 2.4}, "O2": {"Vzz_1e21_V_per_m2": 13.0, "asymmetry": 0.14, "isotope": "17O", "quadrupole_coupling_size_MHz": 8.06, "highest_NQR_line_MHz": 2.41}, "O3": {"Vzz_1e21_V_per_m2": 13.1, "asymmetry": 0.16, "isotope": "17O", "quadrupole_coupling_size_MHz": 8.1, "highest_NQR_line_MHz": 2.42}, "O4": {"Vzz_1e21_V_per_m2": 13.1, "asymmetry": 0.23, "isotope": "17O", "quadrupole_coupling_size_MHz": 8.13, "highest_NQR_line_MHz": 2.42}, "O5": {"Vzz_1e21_V_per_m2": 13.3, "asymmetry": 0.17, "isotope": "17O", "quadrupole_coupling_size_MHz": 8.23, "highest_NQR_line_MHz": 2.45}, "O6": {"Vzz_1e21_V_per_m2": 13.4, "asymmetry": 0.26, "isotope": "17O", "quadrupole_coupling_size_MHz": 8.3, "highest_NQR_line_MHz": 2.46}, "O7": {"Vzz_1e21_V_per_m2": 13.7, "asymmetry": 0.24, "isotope": "17O", "quadrupole_coupling_size_MHz": 8.47, "highest_NQR_line_MHz": 2.51}, "O8": {"Vzz_1e21_V_per_m2": 13.5, "asymmetry": 0.19, "isotope": "17O", "quadrupole_coupling_size_MHz": 8.35, "highest_NQR_line_MHz": 2.49}}}, "ground_state": {"method": "r²SCAN", "program": "dft", "energy_above_hull_meV_per_atom": 0, "magnetic_order": "none"}, "run_times": {"this_property": ["r²SCAN single point with electric field gradients (24 atoms, 144 k-points): 16 s on 16 vCPUs (AMD EPYC)."]}}